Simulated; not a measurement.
{"material": "amorphous SiO₂/largely crystalline HfO₂ with an oxide layer of Sc", "family": "dipole layers between amorphous silica and largely crystalline hafnia", "design": {"dopant": "Sc", "codopant": null, "share": 50}, "added_cations_1e14_per_cm2": {"Sc": 7.26}, "method": "Learned potentials made this structure. NEP89 quenched the two films, and PET-MAD relaxed them, and then, with every mass set to 25 u, melted the middle of the stack at 5000 K, held it at 3200 K for 4.5 ps, cooled it to 1400 K in 9 ps and then to 100 K, and relaxed it. r²SCAN at 500 eV (PAW, Γ point, dipole correction) then relaxed it for up to 12 steps, towards 0.12 eV/Å. Atoms tagged 0 stayed where the potentials put them, and those tagged 2 moved as one body. The undoped stacks' and crystalline oxides' values were calculated beforehand in the DFT code, with the same PAW files. A threshold shift is the vacuum step of a blank, which is the same stack with a layer of HfO₂, less this stack's.", "check_against_measurements": "This method missed its check: for six elements, differences between mean shifts were 0.32 V off, where 0.25 was allowed and predicting no change gives 0.44. That supports a large change's direction, and not its size. The other quantities are unchecked. Measured with Sc alone, in other stacks: −0.05 V for a whole film of its oxide, with fixed charge taken out (Adachi et al., ECS Transactions 11(4), 157, 2007).", "limits": "There is no silicon channel, gate metal or fixed charge, and the layer was put at the interface by hand. The potentials have no explicit long-range electrostatics. PET-MAD's energies favour large dipoles more than r²SCAN's do, so it probably exaggerates differences between layers. The slab's free faces can set its gap. The melt's height is fixed by an assumed volume for each oxide, which the added thickness mostly repeats.", "note": "This is one small glass. Its step scatters from glass to glass by 0.6 to 1.2 V, depending on the layer, so only the mean of many is a prediction. A state's shares are as the DFT code divides it among the atoms, and another division would give other shares.", "zero_of_the_shifts": "The blank only adds HfO₂ to HfO₂, which should shift nothing, yet its vacuum step lies 0.26 ± 0.05 V from that of the stack with no layer, for an unknown cause. So the zero of these shifts is unsure by about that much, and those from the blank were mostly more negative than the measured ones. This layer's mean shift is negative from the blank and positive from the stack with no layer, so the calculation doesn't show which way it moves a threshold.", "threshold_shift_of_all_cells_V": {"mean": -0.062, "standard_error": 0.065, "cells": 127, "mean_from_the_stack_with_no_layer": 0.209}, "r2SCAN": {"vacuum_step_hafnia_less_silica_eV": -1.085, "slab_gap_eV": 4.133, "highest_filled_state_shares": {"O": 0.94, "Si": 0.0, "Hf": 0.04, "Sc": 0.02}, "lowest_empty_state_shares": {"O": 0.4, "Si": 0.0, "Hf": 0.57, "Sc": 0.03}, "threshold_shift_V": 0.631, "largest_force_left_eV_per_angstrom": 0.112, "dopants": {"Sc": {"effective_coordination_number": 5.0, "oxygen_bond_angstrom": 2.083, "share_of_its_oxygens_on_Si": 0.32, "share_of_its_oxygens_on_Hf": 0.68}}, "Si_O_Si_bridges": 42, "oxygens_on_one_Si": 12, "O_O_bonds": 0}, "structure_from_the_learned_potentials": {"cell_angstrom": [10.5, 10.5, 29.0], "elements": "O O Si Si Si O O O Si O O Si O O Si O Si O Si Si O O O O O Si O Si O O O O Si O Si Si O O Si O O O O Si O O O O O O Si O O Si O O O O O O Si O Si O Si Si O O O Si Si O O O O O O O Hf O O Hf O Hf O Hf Hf O Hf O Hf Hf O O Hf O O O Hf O O O O O O Hf O O Hf O O Hf O O Hf O Hf O Hf O Hf Hf Hf O Hf O Hf O O O Hf O O O O O O O O O Hf O O Hf Sc Sc Sc O Sc O O O O O O O O Sc Sc O Sc O O Sc", "tags": "11100011100110011011101000011110000000100010011110101111001111101011100022111121112122111221121122212221122111211111211112212211121212112211111211111111111111111111", "positions_angstrom": [[4.812, 0.059, 11.114], [9.61, 0.745, 10.743], [3.066, 7.188, 10.444], [5.177, 0.056, 6.99], [10.236, 8.836, 7.376], [8.065, 0.122, 8.689], [9.663, 0.023, 14.937], [2.167, 0.559, 10.965], [6.976, 3.209, 10.876], [1.141, 4.42, 7.769], [4.697, 5.555, 5.809], [2.892, 6.114, 13.374], [8.631, 3.22, 10.609], [2.021, 5.082, 5.405], [1.091, 3.98, 6.203], [3.07, 8.779, 10.384], [8.064, 10.408, 14.592], [6.965, 6.523, 6.953], [9.08, 9.996, 9.832], [4.773, 5.005, 9.536], [1.707, 6.55, 9.729], [5.476, 10.496, 8.553], [8.088, 6.733, 9.418], [4.266, 1.364, 6.591], [8.49, 2.088, 6.96], [3.159, 6.142, 5.935], [2.283, 10.496, 5.619], [5.148, 0.979, 9.827], [3.261, 5.109, 16.147], [0.885, 2.521, 9.984], [4.479, 6.573, 9.895], [9.384, 10.019, 6.58], [2.674, 8.983, 6.133], [4.204, 9.258, 6.71], [2.622, 1.268, 6.603], [8.585, 3.684, 6.616], [8.774, 4.814, 7.797], [2.877, 6.382, 7.522], [2.231, 1.589, 9.691], [6.706, 0.15, 6.384], [2.934, 7.616, 5.251], [1.292, 8.655, 6.965], [3.222, 9.724, 13.02], [8.154, 0.487, 7.111], [1.854, 2.555, 6.025], [8.578, 8.839, 10.847], [3.212, 4.494, 9.337], [7.116, 0.114, 15.926], [5.896, 4.397, 10.548], [9.471, 7.399, 7.183], [7.32, 2.642, 13.856], [7.084, 4.106, 6.026], [6.967, 7.251, 11.998], [10.016, 2.317, 10.936], [6.448, 1.882, 10.127], [7.712, 9.102, 13.751], [10.009, 3.853, 5.77], [5.543, 4.683, 8.173], [7.85, 1.147, 13.578], [9.351, 6.224, 11.782], [8.299, 7.21, 10.994], [5.603, 7.744, 14.432], [3.322, 9.988, 11.451], [2.164, 1.002, 8.163], [6.995, 7.656, 13.579], [2.068, 5.464, 8.586], [1.49, 5.332, 13.551], [3.846, 1.982, 9.687], [6.768, 3.212, 12.472], [8.352, 6.4, 7.815], [6.032, 5.204, 6.699], [10.206, 9.215, 8.956], [9.332, 3.238, 22.104], [1.826, 10.098, 21.485], [1.271, 5.967, 17.81], [8.637, 5.324, 17.226], [10.248, 5.24, 15.272], [1.668, 10.334, 17.97], [3.269, 8.499, 21.934], [10.212, 5.068, 20.212], [8.516, 3.58, 14.398], [7.656, 9.364, 18.182], [9.911, 8.582, 23.749], [5.83, 3.752, 20.9], [1.857, 1.504, 23.41], [3.038, 1.462, 21.747], [0.1, 9.675, 16.522], [4.924, 5.632, 20.917], [6.71, 5.062, 17.778], [4.086, 3.28, 21.9], [8.644, 1.319, 21.9], [3.587, 9.628, 18.37], [7.15, 7.118, 18.325], [6.768, 4.655, 22.645], [5.888, 10.316, 20.723], [0.446, 2.332, 15.791], [9.723, 6.932, 21.863], [7.17, 7.645, 23.675], [5.894, 6.519, 22.724], [2.76, 2.313, 14.576], [9.837, 10.074, 21.609], [1.462, 3.454, 21.611], [1.938, 8.55, 23.564], [6.812, 1.872, 20.936], [6.023, 5.227, 15.975], [0.583, 6.825, 23.324], [1.68, 6.714, 21.625], [7.704, 9.161, 20.143], [9.032, 6.775, 15.973], [2.459, 4.92, 19.88], [1.85, 4.929, 23.633], [5.87, 1.544, 16.739], [9.522, 1.54, 20.146], [6.846, 0.823, 18.493], [0.397, 10.403, 19.75], [6.014, 2.477, 14.844], [8.677, 5.142, 21.865], [0.384, 7.783, 15.905], [0.866, 3.365, 19.567], [3.752, 8.287, 16.758], [0.929, 6.561, 19.642], [2.98, 5.075, 21.925], [0.469, 3.287, 23.305], [4.834, 6.156, 18.106], [8.34, 8.442, 22.27], [9.853, 1.322, 23.592], [4.605, 6.647, 15.844], [2.04, 3.089, 17.99], [7.39, 3.035, 17.182], [7.336, 10.235, 22.268], [5.651, 7.257, 19.669], [9.873, 5.113, 23.645], [3.314, 8.156, 19.86], [5.354, 8.29, 21.487], [7.674, 4.208, 19.982], [2.878, 7.259, 14.602], [3.899, 6.665, 22.985], [4.265, 10.423, 22.172], [9.5, 10.43, 18.136], [7.305, 6.738, 21.194], [8.088, 2.434, 19.012], [4.199, 0.601, 19.763], [5.386, 3.753, 18.962], [0.645, 10.172, 23.198], [0.89, 1.569, 14.112], [3.347, 9.385, 14.944], [4.243, 3.622, 14.877], [4.19, 0.303, 16.647], [3.521, 4.442, 18.103], [8.019, 6.61, 14.322], [8.68, 8.613, 16.63], [5.577, 9.144, 18.831], [4.213, 5.266, 13.735], [9.821, 3.068, 18.236], [1.702, 10.428, 15.36], [4.298, 2.844, 16.781], [0.322, 8.416, 19.445], [9.981, 4.901, 13.161], [9.429, 3.602, 16.286], [2.965, 6.842, 11.987], [1.493, 6.079, 15.841], [1.64, 1.553, 20.132], [10.462, 2.759, 12.465], [2.466, 1.724, 16.568]]}, "structure_after_r2SCAN": {"cell_angstrom": [10.5, 10.5, 29.0], "elements": "O O Si Si Si O O O Si O O Si O O Si O Si O Si Si O O O O O Si O Si O O O O Si O Si Si O O Si O O O O Si O O O O O O Si O O Si O O O O O O Si O Si O Si Si O O O Si Si O O O O O O O Hf O O Hf O Hf O Hf Hf O Hf O Hf Hf O O Hf O O O Hf O O O O O O Hf O O Hf O O Hf O O Hf O Hf O Hf O Hf Hf Hf O Hf O Hf O O O Hf O O O O O O O O O Hf O O Hf Sc Sc Sc O Sc O O O O O O O O Sc Sc O Sc O O Sc", "tags": "11100011100110011011101000011110000000100010011110101111001111101011100022111121112122111221121122212221122111211111211112212211121212112211111211111111111111111111", "positions_angstrom": [[4.795, 0.098, 11.108], [9.563, 0.697, 10.746], [3.035, 7.218, 10.387], [5.177, 0.056, 6.99], [10.236, 8.836, 7.376], [8.065, 0.122, 8.689], [9.344, -0.173, 14.805], [2.142, 0.561, 10.977], [6.916, 3.212, 10.81], [1.141, 4.42, 7.769], [4.697, 5.555, 5.809], [2.662, 5.962, 13.204], [8.58, 3.213, 10.588], [2.021, 5.082, 5.405], [1.091, 3.98, 6.203], [3.066, 8.808, 10.329], [7.771, 10.14, 14.408], [6.965, 6.523, 6.953], [9.045, 9.949, 9.825], [4.769, 5.051, 9.525], [1.673, 6.584, 9.674], [5.476, 10.496, 8.553], [8.033, 6.727, 9.372], [4.266, 1.364, 6.591], [8.49, 2.088, 6.96], [3.159, 6.142, 5.935], [2.283, 10.496, 5.619], [5.109, 0.997, 9.798], [2.978, 4.824, 15.968], [0.824, 2.481, 9.953], [4.459, 6.621, 9.842], [9.384, 10.019, 6.58], [2.674, 8.983, 6.133], [4.204, 9.258, 6.71], [2.622, 1.268, 6.603], [8.585, 3.684, 6.616], [8.774, 4.814, 7.797], [2.877, 6.382, 7.522], [2.196, 1.577, 9.691], [6.706, 0.15, 6.384], [2.934, 7.616, 5.251], [1.292, 8.655, 6.965], [3.205, 9.621, 12.965], [8.154, 0.487, 7.111], [1.854, 2.555, 6.025], [8.515, 8.789, 10.825], [3.208, 4.519, 9.36], [6.772, -0.191, 15.704], [5.899, 4.46, 10.536], [9.471, 7.399, 7.183], [7.058, 2.344, 13.719], [7.084, 4.106, 6.026], [6.823, 7.082, 11.84], [9.946, 2.274, 10.881], [6.402, 1.934, 9.984], [7.557, 8.764, 13.643], [10.009, 3.853, 5.77], [5.543, 4.683, 8.173], [7.495, 0.834, 13.352], [9.254, 6.156, 11.698], [8.216, 7.159, 10.94], [5.446, 7.391, 14.312], [3.316, 9.987, 11.425], [2.164, 1.002, 8.163], [6.82, 7.34, 13.448], [2.068, 5.464, 8.586], [1.228, 5.244, 13.326], [3.8, 1.994, 9.688], [6.602, 3.071, 12.377], [8.352, 6.4, 7.815], [6.032, 5.204, 6.699], [10.206, 9.215, 8.956], [8.988, 2.85, 21.908], [1.482, 9.71, 21.29], [0.888, 5.626, 17.603], [8.346, 4.992, 17.049], [10.015, 4.933, 15.116], [1.331, 9.945, 17.794], [2.925, 8.111, 21.738], [9.877, 4.687, 20.025], [8.286, 3.19, 14.319], [7.326, 9.007, 17.986], [9.567, 8.194, 23.553], [5.486, 3.364, 20.705], [1.513, 1.116, 23.214], [2.694, 1.074, 21.552], [-0.217, 9.385, 16.329], [4.599, 5.25, 20.716], [6.423, 4.7, 17.576], [3.742, 2.892, 21.704], [8.3, 0.931, 21.704], [3.257, 9.29, 18.213], [6.839, 6.791, 18.1], [6.424, 4.267, 22.449], [5.55, 9.946, 20.546], [0.223, 2.04, 15.653], [9.379, 6.544, 21.667], [6.826, 7.257, 23.48], [5.55, 6.131, 22.528], [2.48, 2.046, 14.372], [9.493, 9.686, 21.413], [1.118, 3.066, 21.415], [1.594, 8.162, 23.368], [6.475, 1.488, 20.733], [5.735, 4.87, 15.783], [0.239, 6.437, 23.128], [1.336, 6.326, 21.43], [7.372, 8.795, 19.946], [8.785, 6.457, 15.829], [2.123, 4.57, 19.675], [1.506, 4.541, 23.438], [5.557, 1.237, 16.542], [9.178, 1.157, 19.966], [6.501, 0.465, 18.282], [0.044, 10.027, 19.565], [5.723, 2.184, 14.664], [8.333, 4.754, 21.669], [0.107, 7.514, 15.71], [0.545, 3.002, 19.378], [3.511, 7.97, 16.625], [0.576, 6.194, 19.449], [2.636, 4.687, 21.729], [0.125, 2.899, 23.109], [4.553, 5.792, 17.924], [7.996, 8.054, 22.074], [9.509, 0.934, 23.396], [4.356, 6.344, 15.687], [1.748, 2.748, 17.824], [7.082, 2.695, 17.008], [6.992, 9.847, 22.072], [5.348, 6.892, 19.48], [9.529, 4.725, 23.449], [2.945, 7.806, 19.67], [5.01, 7.902, 21.291], [7.337, 3.824, 19.796], [2.655, 7.041, 14.482], [3.555, 6.277, 22.79], [3.921, 10.035, 21.976], [9.154, 10.085, 17.96], [6.967, 6.37, 20.996], [7.759, 2.054, 18.823], [3.856, 0.257, 19.596], [5.067, 3.369, 18.762], [0.301, 9.784, 23.002], [0.631, 1.32, 13.942], [3.088, 9.141, 14.859], [3.96, 3.352, 14.67], [3.862, -0.008, 16.484], [3.225, 4.09, 17.911], [7.838, 6.237, 14.131], [8.369, 8.297, 16.419], [5.239, 8.786, 18.682], [3.928, 5.03, 13.568], [9.502, 2.683, 18.065], [1.397, 10.148, 15.168], [3.985, 2.546, 16.563], [-0.054, 8.037, 19.251], [9.745, 4.748, 13.04], [9.196, 3.283, 16.137], [2.896, 6.816, 11.912], [1.234, 5.83, 15.661], [1.293, 1.172, 19.934], [10.34, 2.671, 12.42], [2.169, 1.437, 16.366]]}, "run_times": ["melt and quench of 2 cells with the learned potential PET-MAD, 64 runs (164 atoms): 3,988 to 5,623 s each on 4 vCPUs (AMD EPYC).", "r²SCAN relaxation, 127 runs (164 atoms): 100 to 1,087 s each on 16 vCPUs (AMD EPYC, Intel Xeon).", "HSE06 single point, 4 runs (164 atoms): 388 to 533 s each on 16 vCPUs (AMD EPYC)."]}